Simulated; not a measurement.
{"formula": "MgAg2Ga", "space_group": "Fm-3m", "property": "Bader charges", "method": {"name": "r²SCAN, with Bader's analysis of the density", "program": "our DFT code", "known_error": "In our tests on over 100 crystals, our DFT code's and VASP's mean charges of an element differed by 0.01 e in the median, and by about 0.3 e at most, in perchlorates, where our DFT code's match a calculation with all the electrons."}, "notes": ["A Bader charge is not an oxidation state: in a salt it's usually smaller, and in an alloy it also counts how the atoms share the space.", "Our own script averages the atoms' charges, and gives any maximum of the density on a bond between two like atoms of a non-metal or metalloid to those atoms.", "Electrons between the atoms, as in an electride, count as an atom's unless the density has a maximum there."], "values": {"mean_charges_e": {"Mg": 1.6, "Ag": -0.76, "Ga": -0.09}, "mean_basin_volumes_Å3": {"Mg": 5.9, "Ag": 22.2, "Ga": 17.7}}, "structure": {"cell": {"a": 6.477}, "sites": [["Mg", "4a", 0, 0, 0], ["Ag", "8c", 0.25, 0.25, 0.25], ["Ga", "4b", 0.5, 0.5, 0.5]], "relaxed_in": "r²SCAN", "starting_structure": "a calculated one from the Open Quantum Materials Database"}, "ground_state": {"method": "r²SCAN", "program": "our DFT code", "energy_above_hull_meV_per_atom": 8, "magnetic_order": "none"}, "run_times": {"this_property": ["Our DFT code, r²SCAN single point with Bader charges (4 atoms, 15×15×15 k-mesh): 11 s on 4 vCPUs (AMD EPYC)."]}}